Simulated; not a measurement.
{"series": "Ions by the loss of OH from Zr(NMe2)(OH)ₙ, in the gas", "what_changes": "the number of OH ligands, n", "about": "These values are gathered from the members' own records, and the series may have further members that aren't given here. A pair of members is compared in the methods that have both. The methods disagree on it if two put it in opposite orders, each by more than any stated margin, and it's otherwise too close to tell if one is within that margin. Signs are counted likewise. A percentage is null where the mean size is within the margin. Agreement between methods doesn't show that they're right.", "quantities": [{"quantity": "the threshold at 0 K of dissociative attachment, with the electron on what is lost, in eV", "methods_and_checks": ["A threshold is the least energy that an electron has to bring for the parts at rest, with no barrier or resonance calculated, and a negative one means that the step gives out energy. Single points in PySCF, in a triple-zeta basis with diffuse functions (quadruple zeta for CCSD(T)), on ωB97X-D3(BJ) structures, with a shared spin–orbit shift and, unless the value is vertical, zero-point energy. A member may never have been made. Each ion has the lowest form that any start reached. Other isomers weren't searched for, and may lie lower. Thresholds of attachment aren't checked against measurements."], "members": [{"member": "e⁻ + Zr(NMe2)(OH) → Zr(NMe2) + OH⁻", "note": "The methods disagree on the spin of Zr(NMe2)(OH): the triplet is lower in PBE0-D3(BJ) and r²SCAN-D4, by up to 0.05 eV. The relaxed Zr(NMe2)(OH) is taken as the singlet in every method. The methods disagree on the spin of Zr(NMe2): the quartet is lower in r²SCAN-D4, by up to 0.06 eV. The relaxed Zr(NMe2) is taken as the doublet in every method. Its own record has more doubts.", "ωB97M-V": 3.73, "PBE0-D3(BJ)": 3.87, "r²SCAN-D4": 3.89, "B2GP-PLYP-D3(BJ)": 3.71, "CCSD(T)": 3.62}, {"member": "e⁻ + Zr(NMe2)(OH)2 → Zr(NMe2)(OH) + OH⁻", "note": "The methods disagree on the spin of Zr(NMe2)(OH): the triplet is lower in PBE0-D3(BJ) and r²SCAN-D4, by up to 0.05 eV. The relaxed Zr(NMe2)(OH) is taken as the singlet in every method. In ωB97M-V, Zr(NMe2)(OH) is a mixture of spins (⟨S²⟩ is 0.56, against 0.00 for a pure singlet), and no energy is corrected for that.", "ωB97M-V": 3.99, "PBE0-D3(BJ)": 4.04, "r²SCAN-D4": 4.05, "B2GP-PLYP-D3(BJ)": 4.05, "CCSD(T)": 3.98}, {"member": "e⁻ + Zr(NMe2)(OH)3 → Zr(NMe2)(OH)2 + OH⁻", "ωB97M-V": 3.64, "PBE0-D3(BJ)": 3.6, "r²SCAN-D4": 3.56, "B2GP-PLYP-D3(BJ)": 3.62, "CCSD(T)": 3.58}], "agreement": {"margin": 0.05, "all methods": {"on_each_member's_sign": {"agree": 3, "disagree": 0}, "on_each_pair's_order": {"agree": 2, "disagree": 0, "too_close_to_tell": 1}}, "PBE0-D3(BJ) against ωB97M-V": {"on_each_member's_sign": {"agree": 3, "disagree": 0}, "on_each_pair's_order": {"agree": 3, "disagree": 0}, "mean_difference": 0.05, "mean_absolute_difference_as_percent_of_the_mean_size": 2.0, "mean_absolute_difference_in_changes_between_members_as_percent_of_their_mean_size": 51.4}, "r²SCAN-D4 against ωB97M-V": {"on_each_member's_sign": {"agree": 3, "disagree": 0}, "on_each_pair's_order": {"agree": 3, "disagree": 0}, "mean_difference": 0.0467, "mean_absolute_difference_as_percent_of_the_mean_size": 2.6, "mean_absolute_difference_in_changes_between_members_as_percent_of_their_mean_size": 68.6}, "B2GP-PLYP-D3(BJ) against ωB97M-V": {"on_each_member's_sign": {"agree": 3, "disagree": 0}, "on_each_pair's_order": {"agree": 3, "disagree": 0}, "mean_difference": 0.00667, "mean_absolute_difference_as_percent_of_the_mean_size": 0.9, "mean_absolute_difference_in_changes_between_members_as_percent_of_their_mean_size": 22.9}, "CCSD(T) against ωB97M-V": {"on_each_member's_sign": {"agree": 3, "disagree": 0}, "on_each_pair's_order": {"agree": 2, "disagree": 0, "too_close_to_tell": 1}, "mean_difference": -0.06, "mean_absolute_difference_as_percent_of_the_mean_size": 1.6, "mean_absolute_difference_in_changes_between_members_as_percent_of_their_mean_size": 28.6}}}, {"quantity": "the threshold at 0 K of dissociative ionisation, in eV", "methods_and_checks": ["A threshold is the least energy that an electron has to bring for the parts at rest, with no barrier or resonance calculated, and a negative one means that the step gives out energy. Single points in PySCF, in a triple-zeta basis with diffuse functions (quadruple zeta for CCSD(T)), on ωB97X-D3(BJ) structures, with a shared spin–orbit shift and, unless the value is vertical, zero-point energy. A member may never have been made. Each ion has the lowest form that any start reached. Other isomers weren't searched for, and may lie lower. The check that follows covers only the members that are marked as within it. On 16 measured thresholds of dissociative ionisation (of halomethanes, three hydrides and three carbonyls), ωB97M-V is off by a mean of 0.25 eV (2.1%), which passes the limit of 3% that was set beforehand, as do its trends."], "members": [{"member": "e⁻ + Zr(NMe2)(OH) → Zr(NMe2)⁺ (rearranged) + OH + 2 e⁻", "note": "Zr(NMe2)⁺ has 1 new Zr–C contact at a bonding distance (2.59 Å) and 1 new Zr–H contact at a bonding distance (2.32 Å). So this value isn't comparable with an intact ion's. The methods disagree on the spin of Zr(NMe2)(OH): the triplet is lower in PBE0-D3(BJ) and r²SCAN-D4, by up to 0.05 eV. The relaxed Zr(NMe2)(OH) is taken as the singlet in every method. In ωB97M-V, Zr(NMe2)(OH) is a mixture of spins (⟨S²⟩ is 0.56, against 0.00 for a pure singlet), and no energy is corrected for that.", "ωB97M-V": 11.17, "PBE0-D3(BJ)": 10.94, "r²SCAN-D4": 10.98, "B2GP-PLYP-D3(BJ)": 11.1, "CCSD(T)": 11.28}, {"member": "e⁻ + Zr(NMe2)(OH)2 → Zr(NMe2)(OH)⁺ + OH + 2 e⁻", "ωB97M-V": 11.35, "PBE0-D3(BJ)": 11.2, "r²SCAN-D4": 11.21, "B2GP-PLYP-D3(BJ)": 11.35, "CCSD(T)": 11.45}, {"member": "e⁻ + Zr(NMe2)(OH)3 → Zr(NMe2)(OH)2⁺ + OH + 2 e⁻", "ωB97M-V": 11.2, "PBE0-D3(BJ)": 11.03, "r²SCAN-D4": 11.06, "B2GP-PLYP-D3(BJ)": 11.19, "CCSD(T)": 11.26}], "agreement": {"margin": 0.05, "all methods": {"on_each_member's_sign": {"agree": 3, "disagree": 0}, "on_each_pair's_order": {"agree": 2, "disagree": 0, "too_close_to_tell": 1}}, "PBE0-D3(BJ) against ωB97M-V": {"on_each_member's_sign": {"agree": 3, "disagree": 0}, "on_each_pair's_order": {"agree": 2, "disagree": 0, "too_close_to_tell": 1}, "mean_difference": -0.183, "mean_absolute_difference_as_percent_of_the_mean_size": 1.6, "mean_absolute_difference_in_changes_between_members_as_percent_of_their_mean_size": 44.4}, "r²SCAN-D4 against ωB97M-V": {"on_each_member's_sign": {"agree": 3, "disagree": 0}, "on_each_pair's_order": {"agree": 2, "disagree": 0, "too_close_to_tell": 1}, "mean_difference": -0.157, "mean_absolute_difference_as_percent_of_the_mean_size": 1.4, "mean_absolute_difference_in_changes_between_members_as_percent_of_their_mean_size": 27.8}, "B2GP-PLYP-D3(BJ) against ωB97M-V": {"on_each_member's_sign": {"agree": 3, "disagree": 0}, "on_each_pair's_order": {"agree": 2, "disagree": 0, "too_close_to_tell": 1}, "mean_difference": -0.0267, "mean_absolute_difference_as_percent_of_the_mean_size": 0.2, "mean_absolute_difference_in_changes_between_members_as_percent_of_their_mean_size": 38.9}, "CCSD(T) against ωB97M-V": {"on_each_member's_sign": {"agree": 3, "disagree": 0}, "on_each_pair's_order": {"agree": 2, "disagree": 0, "too_close_to_tell": 1}, "mean_difference": 0.09, "mean_absolute_difference_as_percent_of_the_mean_size": 0.8, "mean_absolute_difference_in_changes_between_members_as_percent_of_their_mean_size": 27.8}}}, {"quantity": "the threshold at 0 K of dissociative attachment, with the electron on what remains, in eV", "methods_and_checks": ["A threshold is the least energy that an electron has to bring for the parts at rest, with no barrier or resonance calculated, and a negative one means that the step gives out energy. Single points in PySCF, in a triple-zeta basis with diffuse functions (quadruple zeta for CCSD(T)), on ωB97X-D3(BJ) structures, with a shared spin–orbit shift and, unless the value is vertical, zero-point energy. A member may never have been made. Each ion has the lowest form that any start reached. Other isomers weren't searched for, and may lie lower. Thresholds of attachment aren't checked against measurements."], "members": [{"member": "e⁻ + Zr(NMe2)(OH) → Zr(NMe2)⁻ + OH", "note": "The methods disagree on the spin of Zr(NMe2)(OH): the triplet is lower in PBE0-D3(BJ) and r²SCAN-D4, by up to 0.05 eV. The relaxed Zr(NMe2)(OH) is taken as the singlet in every method. In ωB97M-V, Zr(NMe2)(OH) is a mixture of spins (⟨S²⟩ is 0.56, against 0.00 for a pure singlet), and no energy is corrected for that. Its own record has more doubts.", "ωB97M-V": 5.01, "PBE0-D3(BJ)": 4.88, "r²SCAN-D4": 4.91, "B2GP-PLYP-D3(BJ)": 5.11, "CCSD(T)": 4.99}, {"member": "e⁻ + Zr(NMe2)(OH)2 → Zr(NMe2)(OH)⁻ + OH", "note": "In the reference determinant of B2GP-PLYP-D3(BJ), Zr(NMe2)(OH)⁻ is a mixture of spins (⟨S²⟩ is 0.91, against 0.75 for a pure doublet), which makes B2GP-PLYP-D3(BJ) less sure.", "ωB97M-V": 5.22, "PBE0-D3(BJ)": 5.17, "r²SCAN-D4": 5.26, "B2GP-PLYP-D3(BJ)": 5.31, "CCSD(T)": 5.19}, {"member": "e⁻ + Zr(NMe2)(OH)3 → Zr(NMe2)(OH)2⁻ + OH", "ωB97M-V": 5.18, "PBE0-D3(BJ)": 5.03, "r²SCAN-D4": 5.05, "B2GP-PLYP-D3(BJ)": 5.08, "CCSD(T)": 4.99}], "agreement": {"margin": 0.05, "all methods": {"on_each_member's_sign": {"agree": 3, "disagree": 0}, "on_each_pair's_order": {"agree": 1, "disagree": 0, "too_close_to_tell": 2}}, "PBE0-D3(BJ) against ωB97M-V": {"on_each_member's_sign": {"agree": 3, "disagree": 0}, "on_each_pair's_order": {"agree": 2, "disagree": 0, "too_close_to_tell": 1}, "mean_difference": -0.11, "mean_absolute_difference_as_percent_of_the_mean_size": 2.1, "mean_absolute_difference_in_changes_between_members_as_percent_of_their_mean_size": 47.6}, "r²SCAN-D4 against ωB97M-V": {"on_each_member's_sign": {"agree": 3, "disagree": 0}, "on_each_pair's_order": {"agree": 2, "disagree": 0, "too_close_to_tell": 1}, "mean_difference": -0.0633, "mean_absolute_difference_as_percent_of_the_mean_size": 1.8, "mean_absolute_difference_in_changes_between_members_as_percent_of_their_mean_size": 81.0}, "B2GP-PLYP-D3(BJ) against ωB97M-V": {"on_each_member's_sign": {"agree": 3, "disagree": 0}, "on_each_pair's_order": {"agree": 1, "disagree": 0, "too_close_to_tell": 2}, "mean_difference": 0.03, "mean_absolute_difference_as_percent_of_the_mean_size": 1.9, "mean_absolute_difference_in_changes_between_members_as_percent_of_their_mean_size": 95.2}, "CCSD(T) against ωB97M-V": {"on_each_member's_sign": {"agree": 3, "disagree": 0}, "on_each_pair's_order": {"agree": 1, "disagree": 0, "too_close_to_tell": 2}, "mean_difference": -0.08, "mean_absolute_difference_as_percent_of_the_mean_size": 1.6, "mean_absolute_difference_in_changes_between_members_as_percent_of_their_mean_size": 81.0}}}]}